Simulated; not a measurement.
{"formula": "Ba2SrAlGe2", "space_group": "Ibam", "property": "relaxed structure and formation energy", "method": {"name": "r²SCAN", "program": "dft", "known_error": "On alloys and other crystals with few anions or none in our tests, it missed measured formation enthalpies by 0.05 eV per atom and volumes by 1.5% on average. Its competing phases and elements may have used any of our builds. Put on one zero, their energies agreed within 0.13 meV per atom in nine of ten, but about one magnetic run in fifty ended in another state."}, "notes": ["A learned potential took the relaxation's first steps, and DFT finished it. No distortion of lower symmetry was looked for, except any that an order of spins or orbitals brings, so the crystal may be unstable against one.", "The hull is built from a list of measured and predicted phases of these elements, in the same method. Most of those were relaxed by a learned potential and then loosely by DFT, which in a few left the potential's cell as it was.", "The states at the Fermi level are averaged over about 0.1 eV.", "The formation energy is relative to bcc Ba, fcc Sr (ferromagnetic in r²SCAN, unlike the real metal; the moments lower that metal by about 8 meV per Sr atom), fcc Al and diamond Ge.", "Our list of phases has no other structure of this formula, so none was compared."], "caution": "Some of these results are doubtful; see the notes after them.", "values": {"formation_energy_eV_per_atom": -0.533, "energy_above_hull_meV_per_atom": 98, "cohesive_energy_eV_per_atom": 3.4, "band_gap_eV": 0.0, "states_at_fermi_level_per_eV_per_atom": 0.32, "unenhanced_sommerfeld_coefficient_mJ_per_K2_per_mol_of_atoms": 0.75, "density_g_per_cm3": 4.45, "volume_Å3_per_atom": 33.26, "magnetic_order": "ferromagnetic", "kind_of_order_is_decided_in_this_method": false, "net_moment_μB_per_formula_unit": 0.98, "dimensions_of_bonding": 3, "is_polar": false, "nearest_neighbours_Å": {"Al–Ge": 2.65, "Sr–Ge": 3.2, "Ba–Ge": 3.3}, "neighbours": {"Ba": "5 Ge at 3.30 to 3.86 Å, 2 Al at 3.47 Å, 2 Sr at 4.04 Å and 2 Ba at 4.16 Å", "Sr": "4 Ge at 3.20 Å, 2 Sr at 3.51 Å, 2 Al at 3.94 Å and 4 Ba at 4.04 Å", "Al": "4 Ge at 2.65 Å and 4 Ba at 3.47 Å", "Ge": "2 Al at 2.65 Å (83° apart), 2 Sr at 3.20 Å and 5 Ba at 3.30 to 3.86 Å"}, "shortest_distances_of_other_pairs_Å": {"Al–Al": 3.51, "Ge–Ge": 3.97}, "lowest_mixture_of_other_formulas": [{"formula": "Ba3Al2Ge2", "space_group": "Immm", "share_of_atoms": 0.389, "formation_energy_eV_per_atom": -0.586, "structure_is_from": "the Materials Project"}, {"formula": "BaSrGe", "space_group": "Pnma", "share_of_atoms": 0.25, "formation_energy_eV_per_atom": -0.663, "structure_is_by_analogy": true}, {"formula": "Sr3Al2Ge2", "space_group": "Immm", "share_of_atoms": 0.194, "formation_energy_eV_per_atom": -0.602, "structure_is_from": "the Materials Project"}, {"formula": "BaGe", "space_group": "Cmcm", "share_of_atoms": 0.167, "formation_energy_eV_per_atom": -0.719, "structure_is_from": "the Materials Project"}], "energy_above_that_mixture_meV_per_atom": 98}, "structure": {"cell": {"a": 7.875, "b": 14.426, "c": 7.025}, "sites": [["Ba", "8j", 0.1804, 0.3174, 0], ["Sr", "4a", 0, 0, 0.25], ["Al", "4b", 0.5, 0, 0.25], ["Ge", "8j", 0.1987, 0.5849, 0]], "relaxed_in": "r²SCAN", "before_relaxation": {"source": "a calculated one from the Alexandria database", "space_group": "Ibam", "cell": {"a": 7.983, "b": 14.437, "c": 7.057}, "sites": [["Ba", "8j", 0.1753, 0.3183, 0], ["Sr", "4a", 0, 0, 0.25], ["Al", "4b", 0.5, 0, 0.25], ["Ge", "8j", 0.2012, 0.5862, 0]]}}, "notes_on_the_results": {"notes": ["A rougher run with slight opposed spins ended close enough in energy to parallel spins that those may not be the lowest, so the kind of order isn't decided.", "DFT often gives a metal weak moments that the real one lacks, so this one's may not be real."]}, "run_times": {"relaxation_and_ground_state": ["The learned potential PET-MAD, first guess at the structure, which DFT may not use (12 atoms): 16 s on 4 vCPUs (Intel Xeon).", "r²SCAN single point, 7 runs (12 atoms): from 15 s (75 k-points, light settings) to 69 s (75 k-points, spin-polarised, light settings) on 4 vCPUs (Intel Xeon), summing to 4.2 min.", "r²SCAN single point, 5 runs: from 10 s (12 atoms, 75 k-points, spin-polarised, light settings) to 17 s (12 atoms, 240 k-points, spin-polarised) on 16 vCPUs, summing to 67 s.", "r²SCAN relaxation, 2 runs (12 atoms, 120 k-points, 5 steps): 8 s and 30 s (spin-polarised) on 16 vCPUs.", "r²SCAN single point with band energies, 3 runs (12 atoms, 240 k-points, spin-polarised): from 20 s (bands at 22 k-points) to 48 s (bands at 115 k-points) on 16 vCPUs, summing to 90 s.", "Together these used 70 vCPU-minutes."]}}